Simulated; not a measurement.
{"formula": "BaAg2In10", "space_group": "Fmmm", "property": "orbital make-up of the electronic states", "method": {"name": "r²SCAN, with Löwdin's projections of the states", "program": "our DFT code", "known_error": "In our tests on 61 crystals, our DFT code and VASP agreed within 0.05 eV on a centre and 1 point on a share nine times in ten, but another choice of orbitals often changes a share by 10 to 60% of itself, and typically moves a centre by 0.1 eV, or by 0.3 for an early metal's d and 0.7 for a metal's p."}, "notes": ["Our DFT code projects the states on free atoms' orbitals, made orthogonal by Löwdin's method, and our own script averages over energy, so counts and shares are approximate.", "A shell's centre is the mean energy of the middle 80% of its filled states, over all its element's atoms, and its marks are the means around their 10% and 90% points. Its count includes its share of the bonds, so a formally empty shell has one too.", "Energies are from the Fermi level, and states are counted down to −12 eV, or −17 for Ba 5p, In 5s and In 5p. A shell may have gaps between its marks, so its centre is a mean and needn't be a level. Weight in a distant band can pull a mark far out, and the centre too.", "Densities of states are of both spins, and are converged to about 5%, except beside narrow peaks and in dips. Those at the Fermi level are averaged over about 0.1 eV, so beside a steep edge they take in its tail.", "The rest of the states lies in shells that aren't named, such as most elements' outer s, or in no orbital, as between the atoms. Most metals' empty p shells aren't projected on, so their neighbours' counts and shares take in part of that weight.", "The empty d shell of Ba is projected on for the shares, and not for the counts.", "The d shell of Ba is wide enough to take in part of the neighbours' states, so its weight at the Fermi level can be too high.", "These states are calculated without spin–orbit coupling, which would split Ba 5p and In 5p."], "structure": {"cell": {"a": 5.848, "b": 13.707, "c": 16.967}, "sites": [["Ba", "4a", 0, 0, 0], ["Ag", "8d", 0.25, 0, 0.25], ["In", "8e", 0.25, 0.25, 0], ["In", "16m", 0, 0.1106, 0.3769], ["In", "16m", 0, 0.1706, 0.1847]], "relaxed_in": "r²SCAN", "starting_structure": "a calculated one from the Alexandria database"}, "values": {"filled_shells": {"Ba 5p": {"electrons_per_atom": 6.0, "centre_eV": -14.23, "lower_mark_eV": -14.3, "upper_mark_eV": -14.1}, "Ag 4d": {"electrons_per_atom": 9.8, "centre_eV": -5.33, "lower_mark_eV": -6.2, "upper_mark_eV": -4.3}, "In 5s": {"electrons_per_atom": 1.3, "centre_eV": -4.97, "lower_mark_eV": -8.5, "upper_mark_eV": -1.2}, "In 5p": {"electrons_per_atom": 2.0, "centre_eV": -3.27, "lower_mark_eV": -7.6, "upper_mark_eV": -0.6}}, "states_at_the_fermi_level_per_eV_per_atom": 0.38, "mean_states_per_eV_per_atom_in_ranges_from_the_fermi_level": {"−1.5 to 0 eV": 0.43, "−0.3 to 0 eV": 0.38, "0 to 0.3 eV": 0.37, "0 to 1.5 eV": 0.39}, "shares_at_the_fermi_level_percent": {"In 5p": 63, "In 5s": 22, "Ba 5d": 7, "Ag 4d": 2, "the rest": 6}, "states_at_the_fermi_level_per_eV_per_atom_of_its_element": {"Ba 5d": 0.34, "Ag 4d": 0.043, "In 5s": 0.11, "In 5p": 0.31}}, "ground_state": {"method": "r²SCAN", "program": "our DFT code", "energy_above_hull_meV_per_atom": 55, "magnetic_order": "none"}, "notes_on_the_results": {"notes": ["Within 1.5 eV of the Fermi level the density of states, per eV and atom and averaged over about 0.1 eV, is highest (0.51) at −1.05 eV. Within 1.5 eV of the Fermi level it is lowest (0.37) at −0.05 eV."]}, "run_times": {"this_property": ["Our DFT code, r²SCAN single point with density of states, 2 runs (13 atoms, 7×7×7 k-mesh, 13×13×13 k-mesh for the density of states): 1.9 to 2.7 min each on 16 vCPUs (Intel Xeon).", "Of these, the runs added for the analysis of the shells (methods run: r²SCAN) used 30 vCPU-minutes.", "Of these, the runs added for the analysis of the Fermi level (methods run: r²SCAN) used 43 vCPU-minutes.", "A calculation may also rest on runs that weren't added for it."]}}